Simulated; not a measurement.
{"material": "Au(111) on HfN(110) (rock salt structure)", "family": "metal films on conducting carbides and nitrides", "design": {"metal": "Au(111)", "substrate": "HfN(110)"}, "interface": "Au(111) on HfN(110) (rock salt structure)", "metal_structure": "fcc", "model": "A clean film on a clean face, at 0 K. It is strained to a common cell with at least six of its atoms to a layer, and never to a smaller one or a multiple of that, even where the two lattices match, so it usually meets the face at many different sites. The work of adhesion is the work to part them, or twice the metal's surface energy if that is less. The contact angle follows from it by the Young–Dupré equation.", "method": "r²SCAN+rVV10 with PAW at 450 eV, in the DFT code. The learned potential PET-MAD searched for the face's reconstruction and the film's placing, and DFT relaxed the lowest that it found, with the ceramic's lower half held and the film's outer layers rigid. There is no dipole correction. Each material's crystal and surface energy, and an insulator's band edges, were calculated once beforehand, and aren't among this design's timed runs.", "check_against_measurements": {"summary": "The work of adhesion was compared with published wetting, mostly read at second hand (Samsonov 1980, Xiao 1996, Nicholas 1998, Frage 2002, and others). Nearly all is of liquid drops, whose works were divided by 0.78, the median ratio of the liquids' measured tensions to the calculated surface energies. Only six pairs on these crystals were scored, too few for a verdict. Changes between Ag, Cu, Co and Ni on TiN were 0.89 J/m² off, against 1.68 for predicting none. The one change of substrate was 2.7 J/m² off, against a single doubtful angle for Co on ZrN, so the least change is supported only for a change of metal. On TiN and TiC, Ag, Cu, Co and Sn came out 0.5 to 1.2 J/m² too high. Pairs that reacted in the laboratory or were disputed were left out, though some are allowed here, such as Co on TiC. The angle was not scored, and the height is unchecked. Those six are all on the rock salt structure. Two that were found later, Cu on Mo₂C and Ag on Ti₂SnC, were missed by 0.1 and 0.2 J/m². The second was calculated to wet fully, so its value is just twice silver's surface energy. The other structures are unchecked, as are films of Sb, Bi and compounds.", "properties": {"work of adhesion": {"bar": "missed, with an error in a change of 1.30 J/m² where at most 0.45 was allowed, on 4 independent changes where 8 were needed", "least_change_taken_as_resolved": "1.5 J/m²"}}}, "caution": "Some of these results are doubtful; see the notes after them.", "work_of_adhesion_J_per_m2": 2.45, "work_to_part_J_per_m2": 3.16, "work_to_part_before_sides_relax_J_per_m2": 3.39, "work_to_part_by_PET_MAD_J_per_m2": 2.54, "contact_angle_degrees": 0, "metal_surface_energy_J_per_m2": 1.22, "ceramic_surface_energy_mean_of_both_faces_J_per_m2": 3.13, "first_layer_above_highest_ceramic_atom_angstrom": 2.32, "first_layer_to_nearest_ceramic_atom": {"Au–N": {"least_angstrom": 2.6, "mean_angstrom": 3.22}, "Au–Hf": {"least_angstrom": 2.79, "mean_angstrom": 3.03}}, "area_angstrom2": 72.1, "film_principal_strains": [0.0422, -0.05], "angle_as_laid_between_film_shortest_in_plane_bond_and_face_shortest_repeat_degrees": 8.9, "k_mesh": [5, 2, 1], "structure_relaxed_by_PET_MAD": {"cell_angstrom": [[3.193, 4.515, 0.0], [-9.578, 9.03, 0.0], [0.0, 0.0, 28.685]], "elements": ["N", "N", "N", "N", "N", "Hf", "Hf", "Hf", "Hf", "Hf", "N", "N", "N", "N", "N", "Hf", "Hf", "Hf", "Hf", "Hf", "N", "N", "N", "N", "N", "Hf", "Hf", "Hf", "Hf", "Hf", "N", "N", "N", "N", "N", "Hf", "Hf", "Hf", "Hf", "Hf", "N", "N", "N", "N", "N", "Hf", "Hf", "Hf", "Hf", "Hf", "N", "N", "N", "N", "N", "Hf", "Hf", "Hf", "Hf", "Hf", "Au", "Au", "Au", "Au", "Au", "Au", "Au", "Au", "Au", "Au", "Au", "Au", "Au", "Au", "Au", "Au", "Au", "Au", "Au", "Au", "Au", "Au", "Au", "Au", "Au", "Au", "Au", "Au", "Au", "Au", "Au", "Au", "Au", "Au", "Au", "Au", "Au", "Au", "Au", "Au"], "positions_angstrom": [[-6.387, 11.292, 5.567], [-3.194, 6.777, 5.567], [-6.387, 6.777, 5.567], [-0.002, 2.262, 5.567], [-0.002, 6.777, 5.567], [-6.387, 9.034, 5.5], [-3.194, 4.519, 5.5], [-3.194, 9.034, 5.5], [-0.002, 0.004, 5.5], [-0.002, 4.519, 5.5], [-4.79, 9.035, 7.036], [-1.598, 4.52, 7.036], [-4.79, 4.52, 7.036], [-7.983, 9.035, 7.036], [1.595, 4.52, 7.036], [-4.791, 11.292, 6.962], [-1.598, 6.777, 6.962], [-4.791, 6.777, 6.962], [1.594, 2.262, 6.962], [-1.598, 2.262, 6.962], [-6.385, 11.288, 8.647], [-3.193, 6.772, 8.647], [-6.385, 6.772, 8.647], [-0.0, 2.258, 8.647], [-0.0, 6.772, 8.647], [-6.385, 9.03, 8.647], [-3.193, 4.515, 8.647], [-3.193, 9.03, 8.647], [0.0, 0.0, 8.647], [-0.0, 4.515, 8.647], [-4.79, 9.035, 10.237], [-1.594, 4.518, 10.238], [-4.787, 4.519, 10.235], [-7.984, 9.034, 10.24], [1.596, 4.518, 10.241], [-4.792, 11.292, 10.264], [-1.598, 6.776, 10.264], [-4.791, 6.778, 10.262], [1.593, 2.261, 10.267], [-1.599, 2.26, 10.267], [-6.392, 11.29, 11.933], [-3.19, 6.775, 11.923], [-6.388, 6.776, 11.927], [-0.004, 2.258, 11.933], [0.001, 6.774, 11.927], [-6.391, 9.035, 11.916], [-3.191, 4.517, 11.914], [-3.194, 9.035, 11.909], [-0.007, 0.002, 11.924], [-0.003, 4.515, 11.924], [-4.787, 9.036, 13.263], [-1.599, 4.519, 13.272], [-4.788, 4.522, 13.264], [-7.982, 9.03, 13.272], [1.592, 4.515, 13.276], [-4.793, 11.29, 13.543], [-1.595, 6.78, 13.538], [-4.785, 6.774, 13.528], [1.587, 2.258, 13.563], [-1.603, 2.262, 13.557], [-0.022, 6.79, 15.875], [-1.624, 4.537, 15.921], [-4.764, 4.57, 15.894], [-3.176, 6.83, 15.858], [-6.358, 6.814, 15.845], [-7.98, 9.037, 15.902], [-4.762, 9.074, 15.853], [-6.384, 11.299, 15.868], [-0.029, 2.251, 15.887], [1.562, 4.51, 15.934], [1.093, 5.923, 18.395], [-0.505, 3.663, 18.392], [-3.422, 4.048, 18.366], [-1.824, 6.306, 18.367], [-4.752, 6.707, 18.35], [-7.612, 7.212, 18.37], [-3.156, 8.964, 18.334], [-6.003, 9.462, 18.357], [-8.824, 9.981, 18.405], [-7.235, 12.241, 18.408], [-0.846, 0.329, 20.818], [0.75, 2.586, 20.818], [-2.123, 3.038, 20.818], [-0.527, 5.295, 20.818], [-3.4, 5.747, 20.818], [-6.274, 6.198, 20.818], [-1.804, 8.004, 20.818], [-4.677, 8.456, 20.818], [-7.551, 8.907, 20.818], [-5.954, 11.165, 20.818], [-0.42, 6.951, 23.185], [-2.017, 4.693, 23.185], [-4.89, 5.145, 23.185], [-3.294, 7.402, 23.185], [-6.167, 7.854, 23.185], [-9.041, 8.305, 23.185], [-4.571, 10.111, 23.185], [-7.444, 10.563, 23.185], [-0.74, 1.984, 23.185], [0.856, 4.242, 23.185]]}, "structure_relaxed_by_DFT": {"cell_angstrom": [[3.193, 4.515, 0.0], [-9.578, 9.03, 0.0], [0.0, 0.0, 28.685]], "elements": ["N", "N", "N", "N", "N", "Hf", "Hf", "Hf", "Hf", "Hf", "N", "N", "N", "N", "N", "Hf", "Hf", "Hf", "Hf", "Hf", "N", "N", "N", "N", "N", "Hf", "Hf", "Hf", "Hf", "Hf", "N", "N", "N", "N", "N", "Hf", "Hf", "Hf", "Hf", "Hf", "N", "N", "N", "N", "N", "Hf", "Hf", "Hf", "Hf", "Hf", "N", "N", "N", "N", "N", "Hf", "Hf", "Hf", "Hf", "Hf", "Au", "Au", "Au", "Au", "Au", "Au", "Au", "Au", "Au", "Au", "Au", "Au", "Au", "Au", "Au", "Au", "Au", "Au", "Au", "Au", "Au", "Au", "Au", "Au", "Au", "Au", "Au", "Au", "Au", "Au", "Au", "Au", "Au", "Au", "Au", "Au", "Au", "Au", "Au", "Au"], "positions_angstrom": [[-6.387, 11.292, 5.567], [-3.194, 6.777, 5.567], [-6.387, 6.777, 5.567], [-0.002, 2.262, 5.567], [-0.002, 6.777, 5.567], [-6.387, 9.034, 5.5], [-3.194, 4.519, 5.5], [-3.194, 9.034, 5.5], [-0.002, 0.004, 5.5], [-0.002, 4.519, 5.5], [-4.79, 9.035, 7.036], [-1.598, 4.52, 7.036], [-4.79, 4.52, 7.036], [-7.983, 9.035, 7.036], [1.595, 4.52, 7.036], [-4.791, 11.292, 6.962], [-1.598, 6.777, 6.962], [-4.791, 6.777, 6.962], [1.594, 2.262, 6.962], [-1.598, 2.262, 6.962], [-6.385, 11.288, 8.647], [-3.193, 6.772, 8.647], [-6.385, 6.772, 8.647], [0.0, 2.258, 8.647], [0.0, 6.772, 8.647], [-6.385, 9.03, 8.647], [-3.193, 4.515, 8.647], [-3.193, 9.03, 8.647], [0.0, 0.0, 8.647], [0.0, 4.515, 8.647], [-4.789, 9.027, 10.24], [-1.595, 4.51, 10.241], [-4.788, 4.51, 10.238], [-7.982, 9.027, 10.243], [1.597, 4.511, 10.244], [-4.787, 11.286, 10.276], [-1.596, 6.767, 10.276], [-4.788, 6.769, 10.274], [1.598, 2.254, 10.28], [-1.596, 2.252, 10.28], [-6.385, 11.284, 11.912], [-3.189, 6.767, 11.9], [-6.384, 6.769, 11.903], [0.001, 2.252, 11.916], [0.002, 6.766, 11.908], [-6.384, 9.029, 11.908], [-3.19, 4.508, 11.905], [-3.191, 9.026, 11.902], [-0.0, -0.004, 11.916], [0.001, 4.508, 11.914], [-4.784, 9.026, 13.244], [-1.598, 4.507, 13.248], [-4.788, 4.51, 13.243], [-7.977, 9.025, 13.248], [1.596, 4.507, 13.252], [-4.782, 11.285, 13.542], [-1.596, 6.766, 13.537], [-4.783, 6.762, 13.523], [1.598, 2.253, 13.562], [-1.598, 2.254, 13.555], [-0.023, 6.747, 15.866], [-1.627, 4.494, 15.921], [-4.783, 4.506, 15.878], [-3.194, 6.765, 15.853], [-6.339, 6.783, 15.844], [-7.951, 9.013, 15.903], [-4.737, 9.04, 15.846], [-6.359, 11.275, 15.86], [-0.017, 2.222, 15.874], [1.576, 4.48, 15.935], [1.079, 5.926, 18.356], [-0.49, 3.653, 18.352], [-3.406, 4.062, 18.317], [-1.822, 6.326, 18.327], [-4.747, 6.73, 18.316], [-7.611, 7.202, 18.332], [-3.153, 8.988, 18.291], [-6.03, 9.47, 18.306], [-8.854, 9.978, 18.365], [-7.229, 12.217, 18.369], [-0.864, 0.338, 20.705], [0.733, 2.596, 20.705], [-2.141, 3.048, 20.705], [-0.544, 5.305, 20.705], [-3.418, 5.757, 20.705], [-6.291, 6.208, 20.705], [-1.821, 8.014, 20.705], [-4.695, 8.466, 20.705], [-7.568, 8.917, 20.705], [-5.972, 11.175, 20.705], [-0.438, 6.961, 23.072], [-2.034, 4.703, 23.072], [-4.908, 5.155, 23.072], [-3.311, 7.412, 23.072], [-6.185, 7.864, 23.072], [-9.058, 8.315, 23.072], [-4.588, 10.121, 23.072], [-7.462, 10.573, 23.072], [-0.757, 1.994, 23.072], [0.839, 4.252, 23.072]]}, "work_of_adhesion_is_capped": "The calculated work to part is larger than the metal's own work of cohesion, so the work of adhesion is the latter. The work to part is the interface's, and a margin of under about 0.1 J/m² doesn't settle which would break first.", "notes_on_the_results": {"warnings": ["The first layer's atoms have moved sideways against one another by 0.8 Å in rms, so that layer has turned or rearranged under the rest of the film, and the results are for that structure. In PET-MAD this placing takes 2.54 J/m² to part, against a median of 2.50 for all 16."]}, "run_times": ["search of a film's placings with PET-MAD (100 atoms): 70 s on 16 vCPUs (AMD EPYC).", "r²SCAN+rVV10 relaxation of a slab, 5 runs (40 to 100 atoms): 54 to 544 s each on 16 vCPUs (AMD EPYC)."]}